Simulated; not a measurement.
{"formula": "AgHgPO4", "space_group": "Fdd2", "property": "spin–orbit splittings at the band edges", "method": {"name": "r²SCAN with spin–orbit coupling", "program": "dft", "known_error": "In our tests on 11 semiconductors with no atom heavier than tellurium, r²SCAN's split-off energies were typically 5% under the measured ones (in Carrier and Wei, arXiv:cond-mat/0403409), while its gaps are usually too narrow, and its spin splittings have had only one test against measurement (Sakano et al., arXiv:1205.3005)."}, "notes": ["The bands, and so the gap, were made self-consistent with spin–orbit coupling, with no atom moved.", "Coordinates of k are in the reciprocal axes of the conventional cell.", "The remaining notes are on the crystal's structure and ground state.", "r²SCAN puts Cu's and Ag's filled d levels too high, so such a compound's gap is typically 0.8 to 1.5 eV too narrow, and can close."], "caution": "Some of these results are doubtful; see the notes after them.", "structure": {"cell": {"a": 5.869, "b": 11.789, "c": 11.086}, "sites": [["Ag", "8a", 0, 0, 0], ["Hg", "8a", 0, 0, 0.3898], ["P", "8a", 0, 0, 0.6979], ["O", "16b", 0.088, 0.1805, 0.0271], ["O", "16b", 0.1167, 0.3298, 0.86]], "relaxed_in": "r²SCAN", "starting_structure": "a calculated one, made by putting other elements into a structure from the Materials Project or the Crystallography Open Database and relaxing it with the learned potential PET-OMat"}, "values": {"r²SCAN_gap_without_the_coupling_eV": 0.76, "r²SCAN_gap_with_the_coupling_eV": 0.74, "valence_top_at": "near k = (0.67, 0, 0)", "conduction_bottom_at": "Γ", "valence_spin_splitting_meV": 17, "conduction_spin_splitting_meV": 0, "conduction_spin_splitting_coefficient_α_eV_Å": 0.09}, "ground_state": {"method": "r²SCAN", "program": "dft", "energy_above_hull_meV_per_atom": 9, "magnetic_order": "none"}, "notes_on_the_results": {"notes": ["r²SCAN's gap with the coupling, 0.74 eV, is well under HSE06's with spin–orbit coupling, 1.85, which can make the spin splittings many times too large.", "Without the coupling, neither edge is a threefold level that lies clear of the other bands, so no split-off energy is given.", "Spins at the valence edge: the band's two branches lie 17 meV apart, with their spins along [0 1 0]. The edge is a valley away from the k-points at which time reversal makes them meet, so it has no linear coefficient. Of such points the band comes nearest to the edge at the zone-boundary point k = (0.5, 0.5, 0.5), 103 meV lower, near which its branches part by 2αk, with α of 0.09 eV Å roughly along [1 1 −3] and next to nothing across it.", "Spins at the conduction edge: the band's two branches lie within 1 meV of each other. Near Γ they part by 2αk, with a linear coefficient α of 0.09 eV Å along [0 1 0] and next to nothing across it. The spins keep mostly to one axis, along [1 0 0]. Their component along it makes up 94% of their squared length, with each direction of k weighted by its splitting squared. Rashba's pattern makes up 75% of the spins' squared length, with the same weights."]}, "run_times": {"this_property": ["r²SCAN+SOC single point with band energies (14 atoms, 96 k-points, with a search for the band edges over many further k-points): 58 s on 16 vCPUs (Intel Xeon)."]}}